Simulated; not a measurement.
{"formula": "Cr4O3F9", "space_group": "P1", "property": "a calculation that gave no result", "of": {"calculation": "magnetocrystalline anisotropy", "settings": {"functional": "r2SCAN", "self-consistent": false}}, "method": {"name": "magnetocrystalline anisotropy, for the crystal as relaxed in r²SCAN+U (U = 1 eV on Cr)", "program": "dft"}, "notes": ["The remaining notes are on the crystal's structure and ground state.", "In our tests on five chlorides and bromides, the gap in r²SCAN with a U was up to 1.5 eV too narrow. We have tested no fluoride, whose gap may be several eV too narrow.", "r²SCAN+U can choose the wrong magnetic order, or give one to a crystal that really has none."], "caution": "The crystal's structure or ground state is in some doubt; see the notes after the results.", "structure": {"cell": {"a": 4.86, "b": 5.187, "c": 8.553, "alpha": 73.17, "beta": 89.48, "gamma": 62.45}, "sites": [["Cr", "1a", 0, 0, 0], ["Cr", "1a", 0.2131, 0.509, 0.7342], ["Cr", "1a", 0.5196, 0.9968, 0.4984], ["Cr", "1a", 0.7719, 0.519, 0.2398], ["O", "1a", 0.0933, 0.2598, 0.8213], ["O", "1a", 0.9428, 0.7658, 0.1816], ["O", "1a", 0.9575, 0.7583, 0.565], ["F", "1a", 0.0191, 0.2515, 0.1231], ["F", "1a", 0.0733, 0.2557, 0.4341], ["F", "1a", 0.4466, 0.7455, 0.6878], ["F", "1a", 0.4489, 0.7519, 0.0546], ["F", "1a", 0.5005, 0.2601, 0.6214], ["F", "1a", 0.5115, 0.7518, 0.3715], ["F", "1a", 0.5718, 0.2722, 0.9274], ["F", "1a", 0.5745, 0.2591, 0.3079], ["F", "1a", 0.9927, 0.7615, 0.8672]], "relaxed_in": "r²SCAN+U (U = 1 eV on Cr)", "starting_structure": "a calculated one from the Alexandria database"}, "ground_state": {"method": "r²SCAN+U", "program": "dft", "energy_above_hull_meV_per_atom": 86, "magnetic_order": "ferromagnetic", "kind_of_order_is_decided_in_this_method": false}, "notes_on_the_results": {"notes": ["The anisotropy is not settled, since the spins' response to spin–orbit coupling comes out unstable. An unstable response may be the method's fault, or the calculated collinear order may be no minimum.", "The remaining notes are on the crystal's structure and ground state.", "The magnetic order is undecided, since the lowest states are too close to rank with confidence."]}, "run_times": {"this_calculation": ["r²SCAN single point with force-theorem magnetic anisotropy, stopped by an error, 3 runs (16 atoms, 90 k-points, spin-polarised): 61 s to 1.9 min each on 16 vCPUs (AMD EPYC), summing to 4.2 min."]}}